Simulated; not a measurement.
{"formula": "Rb2PtC2", "space_group": "P-3m1", "property": "effective masses", "method": {"name": "r²SCAN without spin–orbit coupling or phonons, as the bare bands' conductivity masses, averaged over each edge's carriers at 300 K", "program": "The DFT code and BoltzTraP2 26.3.1", "known_error": "In our tests against HSE06 with spin–orbit coupling, r²SCAN's mean masses were 8% off for the electrons of 12 semiconductors and 13% off for the holes of nine, which were mostly too light."}, "notes": ["A carrier's mass is the harmonic mean over directions.", "The distance to the next band is the least at one k-point, among the states within 0.1 eV of the edge.", "Spin–orbit coupling on its heavy atoms can change the masses markedly.", "Values are capped at 50 mₑ. A heavier mass is only rough, and the interpolation's noise can make it far too light.", "The remaining notes are on the crystal's structure and ground state.", "In an intermetallic compound, boride, carbide or silicide of a transition metal, the gap in r²SCAN can be too wide as well as too narrow.", "With spin–orbit coupling a gap in r²SCAN is usually too narrow, so it needn't be nearer the real one than the gap without."], "structure": {"cell": {"a": 5.397, "c": 5.207}, "sites": [["Rb", "2d", "1/3", "2/3", 0.281], ["Pt", "1a", 0, 0, 0], ["C", "2c", 0, 0, 0.3784]], "relaxed_in": "r²SCAN", "starting_structure": "a measured one from the Crystallography Open Database"}, "values": {"electron_mass_mₑ": 0.33, "electron_masses_by_direction_mₑ": {"in the ab plane": 0.94, "along c": 0.14}, "electron_density_of_states_mass_mₑ": 1.0, "effective_density_of_conduction_states_at_300_K_per_cm3": 2.5e+19, "conduction_bottom_at": "L", "distance_to_the_next_conduction_band_eV": 0.89, "hole_mass_mₑ": 0.48, "hole_masses_by_direction_mₑ": {"in the ab plane": "over 50", "along c": 0.16}, "hole_density_of_states_mass_mₑ": 11, "effective_density_of_valence_states_at_300_K_per_cm3": 8.9e+20, "valence_top_at": "L", "distance_to_the_next_valence_band_eV": 0.0}, "ground_state": {"method": "r²SCAN", "program": "dft", "energy_above_hull_meV_per_atom": 0, "magnetic_order": "none"}, "notes_on_the_results": {"notes": ["Holes, whose edge lies at L: 91 mₑ in the ab plane and 0.16 along c, with a harmonic mean of 0.48. Their density-of-states mass, with all bands and valleys, is 10.8 mₑ. At the edge's own wavevector, the next band lies 0.02 eV lower. Among the states within 0.1 eV of the edge, that vertical distance falls to zero."]}, "run_times": {"this_property": ["r²SCAN single point with band energies, 6 runs (5 atoms, 5×5×5 k-mesh): from 7 s (bands at 62 k-points) to 11 s (bands at 320 k-points) on 4 vCPUs (AMD EPYC), summing to 56 s.", "BoltzTraP2, band interpolation and Boltzmann transport (5 atoms, 4 bands, 713 irreducible k-points): 33 s on 4 vCPUs (Intel Xeon).", "Together these used 5.9 vCPU-minutes."]}}